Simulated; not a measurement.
{"formula": "Rb2SeF6", "space_group": "P-3m1", "property": "Bader charges", "method": {"name": "r²SCAN, with Bader's analysis of the density", "program": "our DFT code", "known_error": "In our tests on over 100 crystals, our DFT code's and VASP's mean charges of an element differed by 0.01 e in the median, and by about 0.3 e at most, in perchlorates, where our DFT code's match a calculation with all the electrons."}, "notes": ["A Bader charge is not an oxidation state: in a salt it's usually smaller, and in an alloy it also counts how the atoms share the space.", "Our own script averages the atoms' charges, and gives any maximum of the density on a bond between two like atoms of a non-metal or metalloid to those atoms.", "The remaining notes are on the crystal's structure and ground state.", "The gap of a halide in r²SCAN is typically 25 to 35% too narrow, by our tests."], "structure": {"cell": {"a": 5.983, "c": 4.801}, "sites": [["Rb", "2d", "1/3", "2/3", 0.2931], ["Se", "1a", 0, 0, 0], ["F", "6i", 0.1573, 0.8427, 0.7773]], "relaxed_in": "r²SCAN", "starting_structure": "a calculated one, made by putting other elements into a structure from the Materials Project or the Crystallography Open Database and relaxing it with the learned potential PET-OMat"}, "values": {"mean_charges_e": {"Rb": 0.92, "Se": 2.31, "F": -0.69}, "mean_basin_volumes_Å3": {"Rb": 24.3, "Se": 9.5, "F": 15.1}}, "ground_state": {"method": "r²SCAN", "program": "our DFT code", "energy_above_hull_meV_per_atom": 0, "magnetic_order": "none"}, "run_times": {"this_property": ["Our DFT code, r²SCAN single point with Bader charges (9 atoms, 384 k-points): 5 s on 4 vCPUs (AMD EPYC)."]}}